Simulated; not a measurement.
{"material": "amorphous Zr₀.₆Hf₀.₄O₂ on monolayer MoS₂", "family": "amorphous insulators on monolayer channels", "design": {"channel": "MoS2", "host": "Zr", "guest": "Hf", "share": 0.4, "nitrogen": 0}, "what": "one periodic stack of amorphous Zr₀.₆Hf₀.₄O₂ and monolayer MoS₂, with two interfaces", "formula": "Hf14Mo12Zr21H8O74S24", "method": "A stack is periodic, with one perfect trigonal prismatic sheet of 12 formula units between the two faces of a film of the insulator. The film was melted and quenched alone by the learned potential PET-MAD, with every mass set to 25 u, and four hydrogens on each face, which extra anions balance (two H₂O in an oxide). Restraints kept it within 21 Å, the anions apart, and each hydrogen on an anion near its face. That potential, with D3's dispersion, laid the sheet on the film and set the stack's height. Then r²SCAN+rVV10 relaxed its atoms for up to about eight steps at Γ, and r²SCAN at one other k-point lined up the sheet and the film's middle by the potentials at their atoms. The insulator's edges are medians over 6 cells of the glass alone, which PET-MAD quenched and r²SCAN relaxed. They are from PBE0 with 1/ε∞ of exact exchange, in one snapshot of PET-MAD's zero-point and 300 K vibrations. The sheet is cut from the 2H crystal, as r²SCAN+rVV10 relaxes that. Its edges are the free sheet's in HSE06, each moved as spin–orbit coupling moves r²SCAN's. The code is our DFT code, but for the crystal, the spin–orbit shifts and the glass's ε∞, which are VASP's.", "check_against_measurements": {"summary": "This method failed its check, against 20 barriers for holes by photoemission on MoS₂ and WS₂ of one or more layers. A change of insulator was 1.31 eV off (root mean square), where 0.5 was allowed and predicting no change gives 1.28. The values were 1.0 eV off, and the worst, one each of TiO₂ and ZnO, 2.5 eV. Three changes of channel on silica were 0.95 eV off, against 0.57. Six conduction edges by internal photoemission were from 0.4 eV too low to 1.4 eV too high. These figures are from before hydrogen was tethered to the anions in the melt. The channel's gap, which the barrier for electrons subtracts, is unchecked, as are the density, the permittivity and the bonds.", "properties": {}}, "caveats": ["The barriers rest on the dipoles of the film's faces, which the potential and the assumed amount of hydrogen set, and the standard errors leave that out. The potential feels no long-range field, and nothing keeps a film unpolarised. So a stack's barriers are for the film's middle, between faces whose own can differ by 2 eV. An insulator that is grown on a sheet may meet it quite differently, and its screening of the sheet's gap isn't included.", "A stack has a gap if r²SCAN gives it over 0.3 eV at its one k-point. The others are averaged in, and the mean is unsound if they are the majority.", "By our own rule, a cell is partly crystallised if its cations' strongest Bragg peak is over half a perfect crystal's. Glassy ones have 0.15 to 0.4 of it, and some lie between.", "The hybrid's gaps of these glasses can miss those of real films by about 2 eV either way. Silica's is 9.9 eV against a measured 8.9 (Afanas'ev and Stesmans, 2000).", "The quick quench leaves defects in some films, such as molecules of water, or silicon with under four anions."], "against_photoemission": "This very pair wasn't compared. In the check's ZrO₂ on monolayer MoS₂, the barrier for holes is 1.51 eV below one group's measured value. In the check's ZrO₂ on multilayer MoS₂, the barrier for holes is 0.23 eV above one group's measured value. Those two groups' measurements conflict by about 1.7 eV, once the calculated change with thickness is allowed for. This design may miss by another amount.", "this_stack": {"electron_barrier_ev": 2.101, "hole_barrier_ev": 1.444, "r2scan_gap_at_one_k_point_ev": 2.141}, "mean_of_all_stacks": {"electron_barrier_ev": 2.034, "hole_barrier_ev": 1.511, "percent_with_a_gap": 100.0}, "partly_crystallised": false, "strongest_bragg_peak_of_the_cations": 0.215, "closest_pair_across_without_hydrogen": {"atoms": "S–O", "angstrom": 3.06}, "hydrogens_on_no_anion": 0, "oxygens_with_two_or_more_hydrogens": 1, "quench_ps": 14.1, "structure_from_learned_potential": {"lattice_angstrom": [[11.0, 0.0, 0.0], [-5.5, 9.526, 0.0], [0.0, 0.0, 24.139]], "sites_fractional": [["Mo", 0.1639, 0.6681, 0.0644], ["S", 0.8299, 0.3326, 0.9998], ["S", 0.8298, 0.3351, 0.1285], ["Mo", 0.3308, 0.0009, 0.0646], ["S", 0.9977, 0.6679, 0.9994], ["S", 0.9949, 0.6654, 0.1275], ["Mo", 0.1634, 0.1677, 0.0642], ["S", 0.8304, 0.8352, 0.9998], ["S", 0.8305, 0.8343, 0.1287], ["Mo", 0.3305, 0.5008, 0.0647], ["S", 0.9964, 0.1671, 0.0002], ["S", 0.9969, 0.1676, 0.129], ["Mo", 0.4972, 0.8343, 0.0647], ["S", 0.1632, 0.5007, 0.0008], ["S", 0.1633, 0.5013, 0.1289], ["Mo", 0.4975, 0.3345, 0.0644], ["S", 0.1646, 0.0015, 0.9999], ["S", 0.1638, 0.0017, 0.1284], ["Mo", 0.6638, 0.6677, 0.0641], ["S", 0.3306, 0.3343, 0.0003], ["S", 0.33, 0.3343, 0.1286], ["Mo", 0.8301, 0.0011, 0.0646], ["S", 0.4965, 0.6677, 0.0002], ["S", 0.4975, 0.6678, 0.129], ["Mo", 0.6638, 0.1673, 0.0646], ["S", 0.3312, 0.8346, 0.0002], ["S", 0.3303, 0.8343, 0.1291], ["Mo", 0.8298, 0.5001, 0.0632], ["S", 0.4974, 0.1675, 0.0002], ["S", 0.4975, 0.168, 0.1289], ["Mo", 0.9969, 0.8341, 0.064], ["S", 0.6629, 0.5009, 0.9993], ["S", 0.6659, 0.5023, 0.1278], ["Mo", 0.9961, 0.3333, 0.0646], ["S", 0.6637, 0.0007, 0.0004], ["S", 0.6636, 0.0011, 0.129], ["O", 0.4302, 0.5467, 0.4467], ["Zr", 0.3409, 0.4697, 0.6325], ["O", 0.2043, 0.2285, 0.2617], ["Zr", 0.96, 0.2, 0.5075], ["O", 0.5181, 0.6059, 0.3359], ["O", 0.7742, 0.1516, 0.7895], ["O", 0.398, 0.3807, 0.7826], ["O", 0.6421, 0.1354, 0.6517], ["O", 0.4831, 0.8717, 0.4712], ["Zr", 0.1748, 0.0677, 0.5018], ["O", 0.8533, 0.3889, 0.6554], ["O", 0.717, 0.2601, 0.497], ["O", 0.7666, 0.0629, 0.5603], ["O", 0.4976, 0.587, 0.6912], ["O", 0.3788, 0.9867, 0.4048], ["O", 0.2469, 0.0648, 0.6879], ["O", 0.6433, 0.4729, 0.478], ["O", 0.3687, 0.0975, 0.3146], ["Zr", 0.8353, 0.2269, 0.369], ["O", 0.5925, 0.3058, 0.5928], ["Hf", 0.5117, 0.0191, 0.3355], ["O", 0.107, 0.7809, 0.3753], ["Zr", 0.0815, 0.5272, 0.5376], ["Hf", 0.4076, 0.4178, 0.2967], ["Hf", 0.435, 0.1431, 0.6412], ["O", 0.0298, 0.7419, 0.6947], ["Hf", 0.9408, 0.1057, 0.7598], ["O", 0.5166, 0.4025, 0.2369], ["Zr", 0.189, 0.3988, 0.4132], ["Zr", 0.9549, 0.8456, 0.3995], ["O", 0.1046, 0.0756, 0.7982], ["Hf", 0.8732, 0.6037, 0.7489], ["Zr", 0.1776, 0.9031, 0.3055], ["O", 0.8244, 0.3878, 0.3888], ["Zr", 0.7345, 0.2643, 0.7254], ["O", 0.405, 0.1928, 0.4709], ["O", 0.8588, 0.4915, 0.5538], ["O", 0.2558, 0.6201, 0.3915], ["O", 0.5489, 0.8602, 0.3573], ["O", 0.3705, 0.9185, 0.6493], ["Zr", 0.3471, 0.7643, 0.7195], ["O", 0.7941, 0.6817, 0.562], ["Zr", 0.1161, 0.0916, 0.6381], ["O", 0.7314, 0.8556, 0.6289], ["O", 0.2727, 0.1066, 0.5814], ["O", 0.7614, 0.5899, 0.6689], ["O", 0.5313, 0.3843, 0.3644], ["O", 0.7026, 0.145, 0.3054], ["Zr", 0.2756, 0.4557, 0.8033], ["Hf", 0.5435, 0.4261, 0.7272], ["O", 0.1091, 0.8133, 0.2333], ["O", 0.2771, 0.8692, 0.7614], ["O", 0.3105, 0.5223, 0.2724], ["O", 0.5038, 0.0426, 0.5621], ["O", 0.6364, 0.094, 0.4089], ["O", 0.7457, 0.802, 0.3957], ["O", 0.2357, 0.5693, 0.6762], ["O", 0.152, 0.2938, 0.6509], ["O", 0.1546, 0.2438, 0.4736], ["O", 0.663, 0.7986, 0.502], ["Hf", 0.3123, 0.8469, 0.5703], ["Zr", 0.515, 0.087, 0.4785], ["Hf", 0.8342, 0.4824, 0.4577], ["O", 0.0367, 0.6343, 0.4713], ["O", 0.3511, 0.6527, 0.7833], ["O", 0.9788, 0.9922, 0.7036], ["O", 0.8536, 0.0923, 0.4367], ["O", 0.2752, 0.3094, 0.3639], ["O", 0.9669, 0.9038, 0.4846], ["Zr", 0.7581, 0.2668, 0.5831], ["O", 0.5291, 0.2261, 0.7145], ["O", 0.5605, 0.863, 0.7024], ["O", 0.9585, 0.4682, 0.7472], ["Zr", 0.3771, 0.6825, 0.323], ["O", 0.2522, 0.4973, 0.5604], ["Zr", 0.3537, 0.1843, 0.3893], ["O", 0.0002, 0.8806, 0.6047], ["Zr", 0.0371, 0.394, 0.6888], ["O", 0.4504, 0.7767, 0.5867], ["O", 0.7076, 0.4092, 0.7677], ["O", 0.0968, 0.3199, 0.7633], ["Hf", 0.6638, 0.9122, 0.4301], ["O", 0.014, 0.9254, 0.3232], ["O", 0.4212, 0.3411, 0.6546], ["Hf", 0.6085, 0.9483, 0.6214], ["O", 0.6937, 0.6297, 0.762], ["O", 0.9737, 0.7677, 0.797], ["Zr", 0.6803, 0.7603, 0.7074], ["O", 0.4973, 0.5443, 0.5694], ["Zr", 0.4411, 0.6581, 0.5153], ["O", 0.0421, 0.3147, 0.3573], ["O", 0.2681, 0.6879, 0.5064], ["O", 0.9712, 0.3287, 0.5729], ["O", 0.161, 0.037, 0.4156], ["O", 0.2545, 0.9186, 0.5018], ["Hf", 0.2352, 0.7801, 0.436], ["O", 0.0234, 0.0907, 0.5577], ["Hf", 0.8393, 0.8812, 0.5541], ["O", 0.12, 0.6865, 0.594], ["O", 0.03, 0.3912, 0.4675], ["O", 0.8833, 0.1858, 0.6976], ["Hf", 0.936, 0.6788, 0.6183], ["O", 0.2349, 0.4188, 0.881], ["Zr", 0.1262, 0.9141, 0.7495], ["Hf", 0.637, 0.4863, 0.5584], ["O", 0.8248, 0.6283, 0.4079], ["O", 0.3468, 0.8434, 0.2972], ["Zr", 0.6125, 0.5718, 0.4043], ["O", 0.7781, 0.9009, 0.7809], ["H", 0.1761, 0.2351, 0.2244], ["H", 0.0178, 0.7938, 0.2211], ["H", 0.129, 0.2158, 0.2863], ["H", 0.5602, 0.3484, 0.2279], ["H", 0.7173, 0.1111, 0.822], ["H", 0.8084, 0.8438, 0.8009], ["H", 0.2101, 0.4456, 0.9152], ["H", 0.1914, 0.1558, 0.8102]]}, "structure_after_r2scan": {"lattice_angstrom": [[11.0, 0.0, 0.0], [-5.5, 9.526, 0.0], [0.0, 0.0, 24.139]], "sites_fractional": [["Mo", 0.1729, 0.6504, 0.0601], ["S", 0.839, 0.3154, 0.9948], ["S", 0.8393, 0.3168, 0.1244], ["Mo", 0.3394, 0.9831, 0.0601], ["S", 0.0067, 0.6502, 0.9948], ["S", 0.0047, 0.6484, 0.1238], ["Mo", 0.1729, 0.1501, 0.0595], ["S", 0.8391, 0.8166, 0.9952], ["S", 0.8396, 0.8161, 0.1246], ["Mo", 0.3397, 0.4831, 0.0601], ["S", 0.0056, 0.1494, 0.9951], ["S", 0.0065, 0.15, 0.1246], ["Mo", 0.5057, 0.8162, 0.0602], ["S", 0.1728, 0.4835, 0.9958], ["S", 0.1725, 0.483, 0.1247], ["Mo", 0.5061, 0.3166, 0.06], ["S", 0.1732, 0.9833, 0.995], ["S", 0.1726, 0.9839, 0.1241], ["Mo", 0.6727, 0.6497, 0.0599], ["S", 0.34, 0.3169, 0.9952], ["S", 0.339, 0.3161, 0.1247], ["Mo", 0.8393, 0.983, 0.0601], ["S", 0.5058, 0.6498, 0.9953], ["S", 0.5063, 0.6497, 0.1249], ["Mo", 0.6726, 0.1496, 0.06], ["S", 0.3396, 0.8167, 0.9954], ["S", 0.339, 0.8165, 0.1251], ["Mo", 0.8393, 0.4828, 0.059], ["S", 0.506, 0.1498, 0.9954], ["S", 0.5061, 0.1499, 0.1248], ["Mo", 0.0061, 0.8165, 0.0596], ["S", 0.672, 0.483, 0.9949], ["S", 0.674, 0.4833, 0.1241], ["Mo", 0.0056, 0.3162, 0.0598], ["S", 0.6724, 0.9826, 0.9954], ["S", 0.6726, 0.9831, 0.1248], ["O", 0.4198, 0.5468, 0.4521], ["Zr", 0.3437, 0.4879, 0.6319], ["O", 0.2131, 0.2476, 0.2585], ["Zr", 0.9556, 0.2043, 0.5115], ["O", 0.5086, 0.6075, 0.3446], ["O", 0.7778, 0.1665, 0.7919], ["O", 0.4143, 0.4104, 0.7735], ["O", 0.6359, 0.1404, 0.652], ["O", 0.4756, 0.8698, 0.4681], ["Zr", 0.1708, 0.0716, 0.5023], ["O", 0.8497, 0.3939, 0.6568], ["O", 0.716, 0.2623, 0.4976], ["O", 0.765, 0.0811, 0.5631], ["O", 0.5082, 0.6098, 0.6903], ["O", 0.3749, 0.9931, 0.4057], ["O", 0.244, 0.0782, 0.6912], ["O", 0.6357, 0.479, 0.4868], ["O", 0.3588, 0.1003, 0.3152], ["Zr", 0.8305, 0.2393, 0.3726], ["O", 0.5765, 0.2887, 0.5851], ["Hf", 0.5082, 0.0267, 0.3367], ["O", 0.1023, 0.7841, 0.3773], ["Zr", 0.0783, 0.5316, 0.5398], ["Hf", 0.4101, 0.4278, 0.3004], ["Hf", 0.4312, 0.1477, 0.6421], ["O", 0.9974, 0.7379, 0.6997], ["Hf", 0.9363, 0.1155, 0.7623], ["O", 0.5338, 0.4289, 0.2423], ["Zr", 0.188, 0.4041, 0.4169], ["Zr", 0.949, 0.8467, 0.4002], ["O", 0.0858, 0.0727, 0.8038], ["Hf", 0.8923, 0.6066, 0.7623], ["Zr", 0.1712, 0.9019, 0.3057], ["O", 0.8163, 0.395, 0.3953], ["Zr", 0.7348, 0.2738, 0.7252], ["O", 0.3974, 0.1938, 0.4723], ["O", 0.8604, 0.4904, 0.5561], ["O", 0.2549, 0.6261, 0.3944], ["O", 0.553, 0.8717, 0.3553], ["O", 0.3658, 0.9293, 0.6509], ["Zr", 0.3466, 0.7719, 0.7196], ["O", 0.7951, 0.6791, 0.5582], ["Zr", 0.1077, 0.0904, 0.6392], ["O", 0.7302, 0.8657, 0.6281], ["O", 0.2633, 0.0988, 0.584], ["O", 0.7229, 0.5505, 0.6504], ["O", 0.526, 0.386, 0.3692], ["O", 0.6983, 0.1612, 0.3081], ["Zr", 0.2785, 0.4628, 0.7958], ["Hf", 0.5646, 0.4517, 0.7191], ["O", 0.1037, 0.8078, 0.2336], ["O", 0.2677, 0.8745, 0.7575], ["O", 0.3186, 0.5351, 0.2728], ["O", 0.4987, 0.0319, 0.5606], ["O", 0.6308, 0.0985, 0.4102], ["O", 0.7406, 0.8042, 0.3996], ["O", 0.2334, 0.5707, 0.6797], ["O", 0.1586, 0.2993, 0.6496], ["O", 0.1507, 0.2465, 0.4765], ["O", 0.6609, 0.8137, 0.5046], ["Hf", 0.2995, 0.8525, 0.5734], ["Zr", 0.5094, 0.0908, 0.4796], ["Hf", 0.8231, 0.4882, 0.4651], ["O", 0.0324, 0.6374, 0.4742], ["O", 0.3506, 0.6655, 0.7847], ["O", 0.9714, 0.9937, 0.7079], ["O", 0.8503, 0.099, 0.4401], ["O", 0.2712, 0.3155, 0.3655], ["O", 0.967, 0.9035, 0.4859], ["Zr", 0.7546, 0.2708, 0.5834], ["O", 0.5341, 0.2476, 0.7113], ["O", 0.5603, 0.8797, 0.7029], ["O", 0.9615, 0.4663, 0.7471], ["Zr", 0.3772, 0.69, 0.3254], ["O", 0.2502, 0.5036, 0.5609], ["Zr", 0.347, 0.186, 0.3905], ["O", 0.9913, 0.8761, 0.6091], ["Zr", 0.0329, 0.3881, 0.6825], ["O", 0.4364, 0.7771, 0.592], ["O", 0.7095, 0.4198, 0.7688], ["O", 0.0967, 0.3206, 0.7586], ["Hf", 0.662, 0.9192, 0.4299], ["O", 0.0068, 0.9217, 0.3233], ["O", 0.4402, 0.3676, 0.644], ["Hf", 0.6029, 0.9555, 0.6196], ["O", 0.7288, 0.6534, 0.7494], ["O", 0.9983, 0.7713, 0.808], ["Zr", 0.687, 0.787, 0.7071], ["O", 0.5024, 0.5731, 0.5718], ["Zr", 0.4382, 0.6724, 0.5164], ["O", 0.0381, 0.3256, 0.3616], ["O", 0.2631, 0.6993, 0.5109], ["O", 0.976, 0.3357, 0.5797], ["O", 0.153, 0.0422, 0.4158], ["O", 0.2509, 0.9238, 0.5022], ["Hf", 0.2294, 0.7824, 0.4378], ["O", 0.0159, 0.0875, 0.5592], ["Hf", 0.837, 0.8737, 0.5534], ["O", 0.1123, 0.6864, 0.5994], ["O", 0.0299, 0.3953, 0.4721], ["O", 0.8766, 0.1848, 0.6967], ["Hf", 0.9232, 0.6705, 0.6197], ["O", 0.2333, 0.3968, 0.8723], ["Zr", 0.1167, 0.9217, 0.7524], ["Hf", 0.6191, 0.4857, 0.5733], ["O", 0.8174, 0.6312, 0.4126], ["O", 0.3414, 0.8481, 0.3004], ["Zr", 0.6056, 0.5702, 0.4121], ["O", 0.7651, 0.9107, 0.7842], ["H", 0.1958, 0.28, 0.2235], ["H", 0.0076, 0.7736, 0.2228], ["H", 0.1362, 0.2332, 0.2828], ["H", 0.5883, 0.3833, 0.2384], ["H", 0.7148, 0.1152, 0.8217], ["H", 0.7876, 0.8523, 0.8071], ["H", 0.2139, 0.4301, 0.9063], ["H", 0.1468, 0.1312, 0.833]]}, "definitions": "The barrier for holes is the channel's valence edge less the insulator's, and that for electrons is the insulator's conduction edge less the channel's. By our own rule, the glass's valence edge passes over one filled level for every 20 anions, which in oxides usually puts it 0.2 to 0.7 eV under the highest, and with nitrogen can put it further. Its conduction edge passes over up to as many empty levels that are spread over fewer than ten atoms.", "run_times": ["r²SCAN and HSE06 on the channel in our DFT code, 2 runs (3 to 12 atoms): 8 to 30 s each on 16 vCPUs (AMD EPYC, Intel Xeon).", "melt, quench and vibrations of the glass with PET-MAD, 6 runs (99 atoms): 1,718 to 1,877 s each on 4 vCPUs (AMD EPYC).", "r²SCAN relaxation of the glass in our DFT code, 6 runs (99 atoms): 141 to 843 s each on 16 vCPUs (AMD EPYC, Intel Xeon).", "levels of the glass in our DFT code, once with HSE06 and twice with dielectric-dependent PBE0, 6 runs (99 atoms): 269 to 452 s each on 16 vCPUs (AMD EPYC).", "melt and quench of the film with PET-MAD, 16 runs (117 atoms): 1,356 to 2,166 s each on 4 vCPUs (AMD EPYC).", "relaxation of the sheet on the film with PET-MAD and D3, 16 runs (153 atoms): 486 to 615 s each on 4 vCPUs (AMD EPYC).", "r²SCAN+rVV10 relaxation of the stack in our DFT code, 16 runs (153 atoms): 66 to 171 s each on 16 vCPUs (AMD EPYC, Intel Xeon)."]}